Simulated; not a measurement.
{"formula": "In2AsP", "space_group": "P-4m2", "property": "point defect", "of": {"defect": "C on P's site"}, "method": {"name": "r²SCAN+rVV10 supercell at one k-point, searched from several starting structures in PBEsol, corrected for its size, and set against HSE06's band edges", "program": "VASP 6.6.1, with our DFT code for the band edges and the permittivity, and pydefect 0.10.1 for the correction", "known_error": "Twenty-four acceptors' levels were 0.26 eV from measured ones on average, and mostly too deep; formation energies were 0.5 eV off for Schottky and Frenkel pairs, nearly all in halides, and a like calculation of neutral oxygen vacancies was 0.8 eV off."}, "notes": ["Charges from +1 to −1 were calculated, in a supercell of 48 atoms whose images lie 11.2 Å apart. There, at one mean-value k-point, away from Γ, VASP relaxed eight defect structures with PBEsol, and then, with r²SCAN+rVV10, the best at each charge that the defect held. A relaxation stops, often at its first step in the second functional, once it is predicted to gain under 4 meV more in the first or 8 meV in the second, and that gain is counted. One that runs out of steps may have up to 50 meV left. The size correction (after Kumagai and Oba) uses a static permittivity of 13.9 to 14.0 by axis.", "Only the nearest neighbours are listed, so longer bonds may be left out."], "caution": "Some of these results are doubtful; see the notes after them.", "structure": {"cell": {"a": 4.231, "c": 5.98}, "sites": [["In", "2g", 0, 0.5, 0.2578], ["As", "1a", 0, 0, 0], ["P", "1c", 0.5, 0.5, 0.5]], "relaxed_in": "r²SCAN+rVV10", "starting_structure": "a calculated one from the Materials Project"}, "values": {"host_band_gap_eV": 0.88, "stable_charges": [0, -1], "transition_levels": [{"charges": "0/-1", "above_valence_band_eV": 0.02, "below_conduction_band_eV": 0.86, "kind": "shallow acceptor"}], "formation_energy_with_fermi_level_at_valence_band_top_eV": {"0": 2.97, "-1": 2.99}, "formation_energy_with_fermi_level_in_mid_gap_eV": 2.55, "growth_for_these_energies": {"favours_the_defect": "most", "chemical_potentials_from_elements_at_0_K_eV": {"C": 0.0, "P": -0.7}, "in_equilibrium_with": ["elemental C", "elemental In", "solid InAs from the Materials Project"]}}, "ground_state": {"method": "r²SCAN+rVV10", "program": "our DFT code", "energy_above_hull_meV_per_atom": 5, "magnetic_order": "none"}, "notes_on_the_results": {"notes": ["Aligned by the mean electrostatic potential, HSE06's valence-band top lies 0.18 eV below r²SCAN+rVV10's, and its conduction-band bottom 0.13 eV above r²SCAN+rVV10's, whose gap is 0.57 eV with the supercell's settings. Unless it is said below, a deep level stays put while those edges move, so its depth changes by that edge's shift.", "The level (0/−1) is shallow: no deeper state of its hole was found by a search that began in PBEsol, and a hydrogen-like model with a calculated band mass of 0.32 free-electron masses binds it by roughly 0.023 eV.", "At a charge of −1, it has 4 In at 2.23 Å, where P had 4 In at 2.56 Å.", "These energies put the crystal 5 meV per atom above its competing phases of other formulas, which is within the functional's error, so it is taken as level with them, which narrows the chemical potentials' range or fixes them.", "With the Fermi level at the valence-band top, the formation energy is 4.32 eV at a charge of +1. By these runs that charge is never stable, and in a larger cell the defect may not keep it.", "Another form of this crystal is 3 meV per atom lower, so this one may be unstable to a distortion that this supercell can't hold.", "The remaining notes are on the crystal's structure and ground state.", "At its size, the gap in r²SCAN+rVV10 is typically 20 to 40% too narrow, by our tests, and can be under half the real one."]}, "run_times": {"this_property": ["Our DFT code, r²SCAN single point, 2 runs (4 atoms): 4 s (96 k-points) and 6 s (392 k-points) on 4 vCPUs (AMD EPYC).", "Our DFT code, r²SCAN single point with band energies, 3 runs (4 atoms): from 6 s (216 k-points, bands at 3 k-points) to 10 s (216 k-points, bands at 123 k-points) on 4 vCPUs (AMD EPYC), summing to 22 s.", "Our DFT code, HSE06 single point (4 atoms, 245 k-points): 21 s on 16 vCPUs (AMD EPYC).", "Our DFT code, r²SCAN DFPT Γ-point phonons, permittivity and Born charges with their ground state (4 atoms, 392 k-points, further k-points of its own for the field's response): 32 s on 16 vCPUs (AMD EPYC).", "pydefect, finite-size charge corrections, 7 runs: 2 s each on 4 vCPUs (AMD EPYC), summing to 14 s.", "Its runs, timed or not, include those on the perfect crystal, and any on an element, but not those behind its hull of competing phases."]}}